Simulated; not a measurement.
{"formula": "LuNi4P2", "space_group": "P4_2/mnm", "property": "orbital make-up of the electronic states", "method": {"name": "r²SCAN, with Löwdin's projections of the states", "program": "our DFT code", "known_error": "In our tests on 61 crystals, our DFT code and VASP agreed within 0.05 eV on a centre and 1 point on a share nine times in ten, but another choice of orbitals often changes a share by 10 to 60% of itself, and typically moves a centre by 0.1 eV, or by 0.3 for an early metal's d and 0.7 for a metal's p."}, "notes": ["Our DFT code projects the states on free atoms' orbitals, made orthogonal by Löwdin's method, and our own script averages over energy, so counts and shares are approximate.", "A shell's centre is the mean energy of the middle 80% of its filled states, over all its element's atoms, and its marks are the means around their 10% and 90% points. Its count includes its share of the bonds, so a formally empty shell has one too.", "Energies are from the Fermi level, and states are counted down to −12 eV, or −17 for Lu 5d and P 3p. A shell may have gaps between its marks, so its centre is a mean and needn't be a level. Weight in a distant band can pull a mark far out, and the centre too.", "Densities of states are of both spins, and are converged to about 5%, except beside narrow peaks and in dips. Those at the Fermi level are averaged over about 0.1 eV, so beside a steep edge they take in its tail.", "The rest of the states lies in shells that aren't named, such as most elements' outer s, or in no orbital, as between the atoms. Most metals' empty p shells aren't projected on, so their neighbours' counts and shares take in part of that weight.", "The d shell of Lu is wide enough to take in part of the neighbours' states, so its weight in the filled states and at the Fermi level can be too high.", "r²SCAN puts Lu's filled 4f levels too high, so their centre is too shallow.", "These states are calculated without spin–orbit coupling, which would split Lu 4f."], "values": {"filled_shells": {"Lu 5d": {"electrons_per_atom": 2.6, "centre_eV": null, "lower_mark_eV": null, "upper_mark_eV": -0.7}, "Lu 4f": {"electrons_per_atom": 14.0, "centre_eV": -4.76, "lower_mark_eV": -5.0, "upper_mark_eV": -4.6}, "Ni 3d": {"electrons_per_atom": 8.8, "centre_eV": -2.26, "lower_mark_eV": -4.3, "upper_mark_eV": -0.8}, "P 3p": {"electrons_per_atom": 3.8, "centre_eV": -5.26, "lower_mark_eV": -7.2, "upper_mark_eV": -1.7}}, "states_at_the_fermi_level_per_eV_per_atom": 0.66, "mean_states_per_eV_per_atom_in_ranges_from_the_fermi_level": {"−1.5 to 0 eV": 1.13, "−0.3 to 0 eV": 0.64, "0 to 0.3 eV": 0.69, "0 to 1.5 eV": 0.39}, "shares_at_the_fermi_level_percent": {"Ni 3d": 68, "P 3p": 16, "Lu 5d": 11, "the rest": 5}, "states_at_the_fermi_level_per_eV_per_atom_of_its_element": {"Lu 5d": 0.49, "Lu 4f": 0.004, "Ni 3d": 0.78, "P 3p": 0.36}}, "structure": {"cell": {"a": 6.993, "c": 3.545}, "sites": [["Lu", "2a", 0, 0, 0], ["Ni", "8i", 0.1656, 0.5829, 0], ["P", "4f", 0.2795, 0.2795, 0]], "relaxed_in": "r²SCAN", "starting_structure": "a calculated one from the Materials Project"}, "ground_state": {"method": "r²SCAN", "program": "our DFT code", "energy_above_hull_meV_per_atom": 0, "magnetic_order": "none"}, "notes_on_the_results": {"notes": ["Part of Lu 5d lies far down, among the s bands, which pull its lower mark down to −10.8 eV, and can pull its centre too, which comes out at −4.00 eV, so neither is given as a value.", "Within 1.5 eV of the Fermi level the density of states, per eV and atom and averaged over about 0.1 eV, is highest (1.91) at −1.15 eV. Within 1.5 eV of the Fermi level it is lowest (0.17) at +0.75 eV."]}, "run_times": {"this_property": ["Our DFT code, r²SCAN single point with density of states (14 atoms, 250 k-points, 1,900-point k-mesh for the density of states): 36 s on 16 vCPUs (AMD EPYC)."]}}